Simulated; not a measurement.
{"material": "amorphous SiO₂/largely crystalline HfO₂ with an oxide layer of Pm, at 3.6×10¹⁴ cations/cm²", "family": "thinner and thicker dipole layers between amorphous silica and largely crystalline hafnia", "design": {"dopant": "Pm", "codopant": null, "share": 50, "cations": 4}, "added_cations_1e14_per_cm2": {"Pm": 3.63}, "method": "Learned potentials made this structure. NEP89 quenched the two films, and PET-MAD relaxed them, and then, with every mass set to 25 u, melted the middle of the stack at 5000 K, held it at 3200 K for 4.5 ps, cooled it to 1400 K in 9 ps and then to 100 K, and relaxed it. r²SCAN in our DFT code at 500 eV (PAW, Γ point, dipole correction) then relaxed it for up to 12 steps, towards 0.12 eV/Å. Atoms tagged 0 stayed where the potentials put them, and those tagged 2 moved as one body. The undoped stacks' and crystalline oxides' values were calculated beforehand in our DFT code, with the same PAW files. A threshold shift is the vacuum step of a blank, which is the same stack with a layer of HfO₂, less this stack's. The learned potential is poor for open 4f shells, so it melted La in place of Pm, and only the DFT relaxation tells the two apart. There Pm is trivalent, with its 4f electrons held in the core, so their levels are left out of the gap. The blank's layer has as many cations as this one. What HSE06 adds to the blank is taken from a blank with eight. No cell was tested for whether bonds still join the silica to the hafnia.", "check_against_measurements": "At this dose the method failed its check. With La, Al and Y, mean shifts from the blank were 0.165 V off, where predicting no shift gives 0.166, though the three came out in the measured order. From the stack with no layer, which wasn't the check's zero, they were 0.05 V off. The measured values were interpolated or scaled from other doses, and the other elements and quantities are unchecked at this one. No measured shift was compared for Pm.", "limits": "There is no silicon channel, gate metal or fixed charge, and the layer was put at the interface by hand. The potentials have no explicit long-range electrostatics. PET-MAD's energies favour large dipoles more than r²SCAN's do, so it probably exaggerates differences between layers. The slab's free faces can set its gap. The melt's height is fixed by an assumed volume for each oxide, which the added thickness mostly repeats.", "note": "This is one small glass. Its step scatters from glass to glass by 0.6 to 1.2 V, depending on the layer, so only the mean of many is a prediction. A state's shares are as our DFT code divides it among the atoms, and another division would give other shares.", "caution": "Some of these results are doubtful; see the notes after them.", "zero_of_the_shifts": "The blank only adds HfO₂ to HfO₂, which should shift nothing, yet its vacuum step lies 0.21 ± 0.05 V from that of the stack with no layer, for an unknown cause. So the zero of these shifts is unsure by about that much, and those from the blank were mostly more negative than the measured ones.", "threshold_shift_of_all_cells_V": {"mean": -0.421, "standard_error": 0.082, "cells": 128, "mean_from_the_stack_with_no_layer": -0.207}, "r2SCAN": {"vacuum_step_hafnia_less_silica_eV": -0.938, "slab_gap_eV": 4.375, "highest_filled_state_shares": {"O": 0.96, "Si": 0.0, "Hf": 0.04, "Pm": 0.0}, "lowest_empty_state_shares": {"O": 0.42, "Si": 0.0, "Hf": 0.56, "Pm": 0.01}, "threshold_shift_V": -0.722, "largest_force_left_eV_per_angstrom": 0.054, "dopants": {"Pm": {"effective_coordination_number": 4.76, "oxygen_bond_angstrom": 2.338, "share_of_its_oxygens_on_Si": 0.65, "share_of_its_oxygens_on_Hf": 0.47}}, "Si_O_Si_bridges": 41, "oxygens_on_one_Si": 14, "O_O_bonds": 0}, "structure_from_the_learned_potentials": {"cell_angstrom": [10.5, 10.5, 28.0], "elements": "O Si O O O O Si O O O Si O O O Si O O Si O Si O Si O O O Si O Si Si O Si Si O O O O Si O O O O O Si O O O O O Si Si Si Si O O O O O O O O Si O O Si Si Si O O Si O Si O O Hf O Hf Hf Hf Hf O Hf O Hf Hf O O Hf O Hf O Hf O Hf O O Hf O O O Hf O Hf O O O O O O O O O O Hf O O O O O O O O O O O Hf Hf Hf O Hf O O Hf O O O O Hf O Hf O Hf O O O O O Pm Pm O O O Pm O Pm", "tags": "0101000010011010010001010111010000100011110111101101010110111110100100111122112212211212121122221111122122211221212221111222122111121211122221211111111111", "positions_angstrom": [[2.121, 7.28, 5.19], [5.882, 8.376, 9.855], [10.264, 1.556, 7.925], [8.614, 8.749, 16.405], [2.691, 8.242, 7.679], [8.355, 8.876, 6.744], [4.831, 10.38, 6.073], [0.05, 10.174, 5.964], [8.912, 10.483, 12.883], [6.27, 8.581, 8.312], [0.687, 0.964, 6.701], [3.388, 0.776, 9.857], [1.282, 2.487, 9.976], [10.127, 7.461, 5.561], [1.623, 8.274, 11.226], [0.096, 8.623, 7.977], [5.405, 4.219, 6.34], [4.695, 5.809, 10.018], [1.073, 3.748, 7.53], [0.381, 2.865, 8.684], [3.674, 9.359, 5.495], [8.842, 3.745, 10.728], [3.021, 3.514, 5.667], [1.07, 6.85, 15.112], [0.8, 4.905, 5.206], [2.682, 1.866, 15.674], [9.863, 0.334, 17.286], [7.463, 5.409, 14.235], [0.868, 6.426, 5.774], [7.59, 2.777, 11.023], [1.425, 3.586, 5.954], [3.498, 0.993, 8.296], [4.831, 1.484, 5.599], [4.603, 10.494, 7.666], [7.148, 7.697, 10.638], [6.742, 6.724, 6.582], [9.913, 8.779, 6.514], [4.023, 2.496, 7.898], [3.486, 4.95, 10.525], [1.963, 3.261, 12.483], [0.465, 9.332, 13.9], [5.883, 5.455, 11.135], [6.857, 8.356, 6.826], [5.447, 8.977, 14.922], [1.574, 7.343, 12.567], [9.559, 3.615, 9.276], [8.487, 5.331, 10.854], [1.055, 6.288, 7.392], [3.948, 9.4, 15.373], [7.29, 6.257, 11.41], [1.317, 7.613, 8.282], [1.483, 8.012, 14.072], [0.813, 2.128, 5.551], [0.24, 9.141, 11.279], [2.126, 0.716, 7.444], [4.489, 1.013, 12.19], [0.738, 0.984, 12.159], [6.137, 9.443, 5.83], [10.034, 3.332, 11.804], [1.546, 7.411, 9.867], [4.002, 10.444, 11.097], [8.751, 4.464, 14.135], [2.714, 1.985, 17.294], [5.452, 5.758, 6.953], [10.442, 10.124, 12.529], [3.242, 7.932, 6.162], [4.287, 6.706, 6.346], [5.482, 9.777, 10.625], [4.372, 2.923, 6.355], [5.309, 5.519, 8.56], [0.926, 2.484, 11.573], [7.483, 6.508, 12.974], [4.572, 4.738, 19.081], [9.507, 1.44, 18.837], [2.616, 3.442, 20.789], [4.366, 4.856, 21.275], [6.726, 8.055, 16.192], [9.715, 8.794, 18.157], [4.366, 10.103, 21.288], [6.12, 5.968, 20.995], [4.862, 6.699, 18.504], [9.614, 3.438, 20.793], [0.866, 4.854, 21.275], [2.562, 9.193, 18.585], [6.692, 0.084, 16.65], [2.615, 0.716, 20.992], [9.686, 4.573, 18.31], [4.364, 8.729, 22.76], [4.436, 4.863, 15.576], [7.862, 3.481, 22.748], [5.585, 1.766, 15.951], [7.782, 4.899, 19.14], [9.616, 2.187, 22.377], [2.615, 8.69, 20.805], [4.362, 3.484, 22.746], [0.867, 10.102, 21.288], [1.108, 5.095, 19.07], [6.228, 8.205, 18.131], [0.776, 10.069, 19.221], [1.264, 6.441, 17.202], [2.97, 7.193, 18.517], [7.868, 4.854, 21.278], [0.865, 6.288, 22.806], [1.26, 2.119, 15.034], [4.366, 1.045, 22.805], [6.113, 3.444, 20.791], [6.113, 8.691, 20.805], [0.513, 2.77, 18.658], [5.959, 4.712, 14.121], [0.866, 1.044, 22.807], [0.868, 3.482, 22.746], [9.898, 6.764, 18.141], [2.616, 7.435, 22.384], [0.077, 4.846, 16.567], [7.871, 6.288, 22.809], [9.616, 0.711, 20.997], [6.118, 0.716, 20.995], [5.058, 6.522, 16.596], [8.192, 9.854, 19.139], [1.085, 8.482, 17.287], [2.779, 4.841, 16.972], [9.617, 5.966, 20.991], [9.614, 8.687, 20.804], [4.366, 6.289, 22.804], [6.617, 3.294, 18.58], [7.864, 10.101, 21.29], [6.116, 2.192, 22.376], [8.604, 2.965, 17.636], [2.406, 3.546, 18.534], [7.53, 1.639, 19.307], [5.348, 1.699, 18.042], [2.617, 2.192, 22.374], [4.34, 9.992, 19.236], [2.614, 5.968, 20.99], [3.232, 5.163, 14.083], [3.692, 9.167, 16.919], [6.255, 10.446, 18.618], [7.866, 1.043, 22.81], [9.617, 7.434, 22.384], [0.866, 8.729, 22.76], [6.118, 7.437, 22.386], [7.47, 6.366, 15.539], [7.861, 8.728, 22.762], [6.871, 1.56, 14.436], [2.91, 9.276, 11.394], [3.731, 0.555, 15.278], [4.156, 3.854, 12.429], [8.846, 0.416, 15.356], [3.928, 2.857, 15.142], [2.911, 8.656, 14.412], [4.577, 7.441, 10.055], [0.56, 4.394, 14.288], [5.966, 3.649, 16.626], [6.905, 0.992, 12.187]]}, "structure_after_r2SCAN": {"cell_angstrom": [10.5, 10.5, 28.0], "elements": "O Si O O O O Si O O O Si O O O Si O O Si O Si O Si O O O Si O Si Si O Si Si O O O O Si O O O O O Si O O O O O Si Si Si Si O O O O O O O O Si O O Si Si Si O O Si O Si O O Hf O Hf Hf Hf Hf O Hf O Hf Hf O O Hf O Hf O Hf O Hf O O Hf O O O Hf O Hf O O O O O O O O O O Hf O O O O O O O O O O O Hf Hf Hf O Hf O O Hf O O O O Hf O Hf O Hf O O O O O Pm Pm O O O Pm O Pm", "tags": "0101000010011010010001010111010000100011110111101101010110111110100100111122112212211212121122221111122122211221212221111222122111121211122221211111111111", "positions_angstrom": [[2.121, 7.28, 5.19], [5.909, 8.393, 9.863], [10.264, 1.556, 7.925], [8.679, 8.696, 16.315], [2.691, 8.242, 7.679], [8.355, 8.876, 6.744], [4.831, 10.38, 6.073], [0.05, 10.174, 5.964], [8.906, 10.492, 12.815], [6.27, 8.581, 8.312], [0.687, 0.964, 6.701], [3.417, 0.788, 9.856], [1.284, 2.478, 9.973], [10.127, 7.461, 5.561], [1.686, 8.348, 11.206], [0.096, 8.623, 7.977], [5.405, 4.219, 6.34], [4.71, 5.832, 10.022], [1.073, 3.748, 7.53], [0.381, 2.865, 8.684], [3.674, 9.359, 5.495], [8.872, 3.763, 10.731], [3.021, 3.514, 5.667], [1.116, 6.863, 15.056], [0.8, 4.905, 5.206], [2.825, 1.957, 15.578], [9.954, 0.346, 17.12], [7.563, 5.424, 14.177], [0.868, 6.426, 5.774], [7.626, 2.793, 11.044], [1.425, 3.586, 5.954], [3.498, 0.993, 8.296], [4.831, 1.484, 5.599], [4.603, 10.494, 7.666], [7.18, 7.698, 10.606], [6.742, 6.724, 6.582], [9.913, 8.779, 6.514], [4.023, 2.496, 7.898], [3.496, 4.988, 10.542], [2.024, 3.328, 12.454], [0.423, 9.351, 13.876], [5.895, 5.47, 11.14], [6.857, 8.356, 6.826], [5.471, 8.954, 14.803], [1.611, 7.411, 12.536], [9.559, 3.612, 9.265], [8.497, 5.343, 10.816], [1.055, 6.288, 7.392], [4.008, 9.458, 15.287], [7.313, 6.269, 11.39], [1.317, 7.613, 8.282], [1.491, 8.057, 14.04], [0.813, 2.128, 5.551], [0.312, 9.233, 11.234], [2.126, 0.716, 7.444], [4.6, 1.108, 12.144], [0.752, 1.054, 12.213], [6.137, 9.443, 5.83], [10.08, 3.392, 11.794], [1.582, 7.456, 9.865], [4.078, 10.501, 11.1], [8.904, 4.563, 14.088], [2.926, 2.055, 17.2], [5.452, 5.758, 6.953], [10.456, 10.177, 12.497], [3.242, 7.932, 6.162], [4.287, 6.706, 6.346], [5.549, 9.809, 10.633], [4.372, 2.923, 6.355], [5.309, 5.519, 8.56], [0.964, 2.539, 11.58], [7.542, 6.548, 12.943], [4.706, 4.773, 19.016], [9.692, 1.431, 18.713], [2.779, 3.494, 20.72], [4.53, 4.909, 21.206], [6.737, 8.06, 16.125], [9.831, 8.809, 18.032], [4.529, 10.156, 21.219], [6.284, 6.021, 20.925], [4.985, 6.736, 18.478], [9.778, 3.491, 20.724], [1.029, 4.906, 21.206], [2.694, 9.258, 18.515], [6.769, 0.011, 16.547], [2.779, 0.769, 20.923], [9.842, 4.585, 18.248], [4.528, 8.782, 22.691], [4.588, 4.91, 15.514], [8.025, 3.533, 22.678], [5.697, 1.789, 15.896], [7.936, 4.934, 19.076], [9.78, 2.24, 22.308], [2.778, 8.743, 20.736], [4.526, 3.537, 22.676], [1.03, 10.154, 21.219], [1.268, 5.13, 19.0], [6.357, 8.212, 18.08], [0.9, 10.158, 19.127], [1.405, 6.469, 17.155], [3.108, 7.259, 18.462], [8.031, 4.906, 21.209], [1.029, 6.341, 22.736], [1.41, 2.299, 14.983], [4.53, 1.098, 22.736], [6.276, 3.496, 20.722], [6.277, 8.744, 20.736], [0.686, 2.784, 18.581], [6.079, 4.672, 14.027], [1.03, 1.096, 22.737], [1.032, 3.535, 22.676], [10.043, 6.785, 18.069], [2.78, 7.488, 22.315], [0.252, 4.851, 16.516], [8.035, 6.34, 22.739], [9.779, 0.763, 20.928], [6.281, 0.769, 20.925], [5.126, 6.582, 16.562], [8.353, 9.862, 19.058], [1.217, 8.511, 17.226], [2.938, 4.888, 16.913], [9.781, 6.019, 20.921], [9.778, 8.74, 20.734], [4.529, 6.342, 22.735], [6.807, 3.307, 18.513], [8.028, 10.154, 21.221], [6.28, 2.244, 22.306], [8.754, 3.0, 17.572], [2.575, 3.592, 18.465], [7.714, 1.643, 19.23], [5.547, 1.7, 17.969], [2.78, 2.245, 22.305], [4.492, 10.021, 19.169], [2.778, 6.021, 20.92], [3.347, 5.25, 14.061], [3.807, 9.253, 16.846], [6.414, 10.447, 18.548], [8.03, 1.095, 22.741], [9.781, 7.487, 22.315], [1.03, 8.782, 22.691], [6.281, 7.49, 22.317], [7.484, 6.364, 15.492], [8.025, 8.781, 22.692], [6.991, 1.53, 14.398], [2.985, 9.335, 11.415], [3.832, 0.615, 15.172], [4.176, 3.967, 12.43], [8.813, 0.225, 15.268], [4.091, 2.911, 15.029], [2.89, 8.753, 14.391], [4.601, 7.464, 10.06], [0.672, 4.447, 14.279], [6.084, 3.67, 16.574], [6.953, 1.059, 12.188]]}, "notes_on_the_results": {"known_limit": "Where our DFT code holds a lanthanide's 4f shell in the core, it uses pslibrary's PAW files with an added f projector. That projector was set by agreement with VASP, so a repeat in VASP isn't wholly independent. "}, "run_times": ["melt and quench of 2 cells with the learned potential PET-MAD, 64 runs (154 atoms): 2,827 to 5,290 s each on 4 vCPUs (AMD EPYC).", "r²SCAN relaxation in our DFT code, 128 runs (154 atoms): 116 to 854 s each on 16 vCPUs (AMD EPYC, Intel Xeon).", "HSE06 single point in our DFT code, 4 runs (154 atoms): 492 to 603 s each on 16 vCPUs (AMD EPYC)."]}